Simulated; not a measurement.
{"material": "amorphous SiO₂/largely crystalline HfO₂ with an oxide layer of U, at 3.6×10¹⁴ cations/cm²", "family": "thinner and thicker dipole layers between amorphous silica and largely crystalline hafnia", "design": {"dopant": "U", "codopant": null, "share": 50, "cations": 4}, "added_cations_1e14_per_cm2": {"U": 3.63}, "method": "Learned potentials made this structure. NEP89 quenched the two films, and PET-MAD relaxed them, and then, with every mass set to 25 u, melted the middle of the stack at 5000 K, held it at 3200 K for 4.5 ps, cooled it to 1400 K in 9 ps and then to 100 K, and relaxed it. r²SCAN at 500 eV (PAW, Γ point, dipole correction) then relaxed it for up to 12 steps, towards 0.12 eV/Å. Atoms tagged 0 stayed where the potentials put them, and those tagged 2 moved as one body. The undoped stacks' and crystalline oxides' values were calculated beforehand in the DFT code, with the same PAW files. A threshold shift is the vacuum step of a blank, which is the same stack with a layer of HfO₂, less this stack's. The blank's layer has as many cations as this one. What HSE06 adds to the blank is taken from a blank with eight. No cell was tested for whether bonds still join the silica to the hafnia.", "check_against_measurements": "At this dose the method failed its check. With La, Al and Y, mean shifts from the blank were 0.165 V off, where predicting no shift gives 0.166, though the three came out in the measured order. From the stack with no layer, which wasn't the check's zero, they were 0.05 V off. The measured values were interpolated or scaled from other doses, and the other elements and quantities are unchecked at this one. No measured shift was compared for U.", "limits": "There is no silicon channel, gate metal or fixed charge, and the layer was put at the interface by hand. The potentials have no explicit long-range electrostatics. PET-MAD's energies favour large dipoles more than r²SCAN's do, so it probably exaggerates differences between layers. The slab's free faces can set its gap. The melt's height is fixed by an assumed volume for each oxide, which the added thickness mostly repeats.", "note": "This is one small glass. Its step scatters from glass to glass by 0.6 to 1.2 V, depending on the layer, so only the mean of many is a prediction. A state's shares are as the DFT code divides it among the atoms, and another division would give other shares.", "zero_of_the_shifts": "The blank only adds HfO₂ to HfO₂, which should shift nothing, yet its vacuum step lies 0.21 ± 0.05 V from that of the stack with no layer, for an unknown cause. So the zero of these shifts is unsure by about that much, and those from the blank were mostly more negative than the measured ones.", "threshold_shift_of_all_cells_V": {"mean": -0.295, "standard_error": 0.068, "cells": 122, "mean_from_the_stack_with_no_layer": -0.094}, "r2SCAN": {"vacuum_step_hafnia_less_silica_eV": -1.343, "slab_gap_eV": 1.676, "highest_filled_state_shares": {"O": 0.93, "Si": 0.07, "Hf": 0.0, "U": 0.0}, "lowest_empty_state_shares": {"O": 0.1, "Si": 0.0, "Hf": 0.01, "U": 0.89}, "threshold_shift_V": -0.269, "largest_force_left_eV_per_angstrom": 0.09, "dopants": {"U": {"effective_coordination_number": 3.85, "oxygen_bond_angstrom": 1.987, "share_of_its_oxygens_on_Si": 0.06, "share_of_its_oxygens_on_Hf": 0.71}}, "Si_O_Si_bridges": 44, "oxygens_on_one_Si": 7, "O_O_bonds": 0}, "structure_from_the_learned_potentials": {"cell_angstrom": [10.5, 10.5, 29.0], "elements": "O O O O O O Si O O O O Si O Si O O O O O O Si Si O O O Si O O Si Si O O Si O O O Si Si O O O Si O Si O Si O O O O O Si Si Si O O Si Si O Si O Si O Si O O O Si O O O Si O Hf Hf O O Hf O Hf Hf O O Hf O O Hf O O O O O Hf Hf Hf O O O O O O Hf O Hf O O O Hf O Hf O Hf Hf Hf O O Hf O O O O O O Hf O O O O O O O O Hf O O O Hf Hf O O Hf Hf O O U O O U U O O O O O O O O U O O", "tags": "0111001010010010101010111001010000101100101101000110011100100100110111011222112211222222211111112221222212221112211111212111122211211221212221111111111111111111", "positions_angstrom": [[5.513, 0.102, 5.799], [10.05, 0.69, 10.231], [10.314, 6.265, 12.355], [6.005, 7.034, 10.674], [1.048, 9.253, 6.562], [4.401, 6.578, 8.687], [4.298, 3.771, 9.869], [0.268, 1.223, 5.758], [5.51, 1.217, 12.622], [9.171, 1.807, 7.744], [7.974, 6.078, 5.629], [5.359, 2.075, 14.019], [6.774, 4.021, 6.608], [9.333, 6.546, 8.371], [7.928, 0.336, 12.368], [2.059, 8.61, 8.876], [9.564, 8.781, 12.071], [5.366, 3.629, 8.689], [9.32, 6.861, 9.996], [2.837, 3.448, 9.249], [5.032, 7.74, 9.629], [8.251, 4.642, 6.408], [2.226, 6.135, 13.395], [7.864, 6.944, 12.361], [1.377, 10.097, 17.604], [6.03, 10.327, 8.813], [4.247, 4.987, 6.645], [6.298, 0.166, 10.35], [10.263, 1.562, 8.896], [2.362, 8.58, 10.446], [8.074, 7.434, 7.816], [4.642, 2.486, 6.39], [9.298, 1.867, 6.124], [9.106, 3.44, 5.686], [0.034, 0.581, 12.743], [2.879, 0.58, 6.298], [6.399, 0.021, 11.977], [1.394, 6.021, 12.056], [4.71, 0.629, 8.272], [7.489, 8.835, 5.703], [3.955, 1.521, 14.665], [4.408, 0.924, 6.682], [1.801, 7.21, 11.028], [0.794, 0.651, 11.334], [7.22, 0.104, 7.759], [5.455, 5.294, 14.481], [5.75, 8.758, 8.576], [9.016, 5.047, 7.797], [2.831, 7.26, 6.742], [1.696, 1.991, 11.213], [1.768, 9.885, 11.149], [1.318, 0.357, 6.678], [1.547, 7.996, 7.468], [1.547, 3.329, 10.299], [0.59, 4.837, 15.228], [1.472, 4.637, 11.205], [7.268, 7.373, 6.383], [4.265, 6.544, 7.065], [6.084, 8.975, 12.445], [5.257, 3.793, 7.077], [1.049, 0.831, 8.215], [6.303, 7.346, 12.244], [5.643, 7.14, 6.423], [7.098, 10.354, 6.147], [4.581, 4.065, 11.324], [3.976, 8.582, 10.523], [0.276, 7.023, 7.751], [9.243, 10.131, 12.962], [5.493, 6.38, 13.234], [0.237, 3.064, 9.376], [8.124, 0.929, 5.486], [9.264, 7.23, 11.614], [5.758, 9.828, 19.853], [0.508, 1.771, 23.084], [0.509, 7.026, 23.082], [5.762, 2.924, 23.506], [9.024, 10.1, 14.592], [2.404, 3.3, 17.993], [9.263, 8.176, 23.507], [9.26, 9.611, 21.978], [9.117, 3.308, 18.014], [9.205, 9.836, 19.858], [2.254, 8.173, 23.508], [7.508, 7.027, 23.087], [7.508, 0.522, 21.497], [4.008, 0.522, 21.495], [2.259, 4.36, 21.985], [5.759, 8.175, 23.515], [9.259, 5.733, 23.456], [5.732, 4.781, 19.876], [4.099, 5.567, 15.328], [7.198, 7.439, 18.574], [7.504, 5.718, 19.434], [2.199, 6.152, 15.404], [7.452, 0.342, 19.313], [9.286, 4.901, 19.77], [7.512, 3.248, 21.691], [4.009, 5.773, 21.5], [0.512, 5.764, 21.503], [7.409, 1.866, 17.852], [0.51, 3.239, 21.693], [4.008, 7.024, 23.087], [5.756, 0.484, 23.452], [2.258, 9.609, 21.977], [2.28, 7.026, 19.74], [0.509, 8.488, 21.684], [2.262, 5.731, 23.457], [5.76, 4.364, 21.981], [3.908, 9.837, 17.688], [4.035, 0.545, 19.351], [1.419, 10.237, 15.022], [5.758, 9.612, 21.983], [9.263, 4.362, 21.984], [8.036, 0.93, 16.039], [4.195, 4.314, 17.952], [9.538, 1.805, 19.252], [5.731, 3.086, 18.305], [6.76, 5.662, 15.438], [2.257, 2.921, 23.513], [4.447, 7.317, 18.175], [4.009, 3.247, 21.696], [5.701, 1.845, 19.785], [6.539, 1.532, 15.001], [3.85, 5.783, 19.332], [2.3, 4.478, 19.864], [9.258, 0.481, 23.451], [4.01, 8.495, 21.698], [0.508, 0.514, 21.499], [2.16, 1.722, 19.277], [8.274, 7.984, 16.18], [7.508, 5.774, 21.503], [0.499, 3.874, 18.184], [2.51, 8.33, 18.169], [9.259, 2.923, 23.51], [5.757, 5.733, 23.455], [2.148, 5.636, 17.538], [7.509, 1.778, 23.08], [0.482, 0.412, 19.341], [7.508, 8.495, 21.696], [2.258, 0.479, 23.449], [4.008, 1.774, 23.081], [0.718, 5.817, 19.046], [2.336, 9.738, 19.874], [2.319, 8.03, 16.176], [6.31, 8.003, 16.876], [7.313, 4.348, 18.008], [0.084, 7.352, 15.074], [2.807, 0.496, 16.069], [9.089, 5.122, 15.227], [5.456, 8.599, 15.42], [9.327, 5.511, 17.079], [9.043, 2.724, 16.099], [8.649, 4.419, 13.656], [0.372, 7.649, 18.111], [1.84, 2.208, 16.401], [9.542, 10.336, 17.142], [4.178, 1.833, 17.634], [10.268, 8.804, 16.209], [7.001, 10.026, 17.399], [5.471, 3.7, 14.02]]}, "structure_after_r2SCAN": {"cell_angstrom": [10.5, 10.5, 29.0], "elements": "O O O O O O Si O O O O Si O Si O O O O O O Si Si O O O Si O O Si Si O O Si O O O Si Si O O O Si O Si O Si O O O O O Si Si Si O O Si Si O Si O Si O Si O O O Si O O O Si O Hf Hf O O Hf O Hf Hf O O Hf O O Hf O O O O O Hf Hf Hf O O O O O O Hf O Hf O O O Hf O Hf O Hf Hf Hf O O Hf O O O O O O Hf O O O O O O O O Hf O O O Hf Hf O O Hf Hf O O U O O U U O O O O O O O O U O O", "tags": "0111001010010010101010111001010000101100101101000110011100100100110111011222112211222222211111112221222212221112211111212111122211211221212221111111111111111111", "positions_angstrom": [[5.513, 0.102, 5.799], [10.058, 0.682, 10.234], [10.368, 6.14, 12.344], [6.023, 6.934, 10.631], [1.048, 9.253, 6.562], [4.401, 6.578, 8.687], [4.307, 3.677, 9.878], [0.268, 1.223, 5.758], [5.59, 0.966, 12.664], [9.171, 1.807, 7.744], [7.974, 6.078, 5.629], [5.442, 1.754, 14.078], [6.774, 4.021, 6.608], [9.333, 6.546, 8.371], [7.992, 0.118, 12.388], [2.059, 8.61, 8.876], [9.673, 8.638, 11.979], [5.366, 3.629, 8.689], [9.343, 6.77, 9.986], [2.837, 3.448, 9.249], [5.059, 7.718, 9.622], [8.251, 4.642, 6.408], [2.334, 5.938, 13.293], [7.925, 6.801, 12.325], [1.565, 9.449, 17.4], [6.03, 10.327, 8.813], [4.247, 4.987, 6.645], [6.347, 0.069, 10.361], [10.263, 1.562, 8.896], [2.394, 8.588, 10.437], [8.074, 7.434, 7.816], [4.642, 2.486, 6.39], [9.298, 1.867, 6.124], [9.106, 3.44, 5.686], [0.066, 0.469, 12.745], [2.879, 0.58, 6.298], [6.47, -0.188, 11.968], [1.444, 5.978, 11.993], [4.71, 0.629, 8.272], [7.489, 8.835, 5.703], [4.029, 1.157, 14.658], [4.408, 0.924, 6.682], [1.806, 7.249, 11.066], [0.806, 0.639, 11.326], [7.22, 0.104, 7.759], [5.56, 4.983, 14.393], [5.75, 8.758, 8.576], [9.016, 5.047, 7.797], [2.831, 7.26, 6.742], [1.663, 2.007, 11.232], [1.83, 9.916, 11.122], [1.318, 0.357, 6.678], [1.547, 7.996, 7.468], [1.543, 3.308, 10.267], [0.743, 4.261, 15.078], [1.507, 4.657, 11.086], [7.268, 7.373, 6.383], [4.265, 6.544, 7.065], [6.127, 8.774, 12.442], [5.257, 3.793, 7.077], [1.049, 0.831, 8.215], [6.358, 7.147, 12.207], [5.643, 7.14, 6.423], [7.098, 10.354, 6.147], [4.603, 3.836, 11.351], [4.007, 8.552, 10.532], [0.276, 7.023, 7.751], [9.342, 9.927, 12.915], [5.612, 6.08, 13.157], [0.229, 3.06, 9.361], [8.124, 0.929, 5.486], [9.321, 7.091, 11.59], [5.917, 9.091, 19.662], [0.662, 1.027, 22.897], [0.663, 6.282, 22.896], [5.915, 2.18, 23.319], [9.138, 9.698, 14.521], [2.554, 2.512, 17.917], [9.417, 7.432, 23.32], [9.414, 8.867, 21.792], [9.337, 2.692, 17.928], [9.339, 9.141, 19.675], [2.408, 7.43, 23.322], [7.662, 6.283, 22.9], [7.662, -0.222, 21.311], [4.162, -0.222, 21.309], [2.413, 3.616, 21.799], [5.913, 7.431, 23.328], [9.413, 4.989, 23.269], [5.887, 4.049, 19.669], [4.181, 5.18, 15.197], [7.347, 6.772, 18.381], [7.632, 5.036, 19.231], [2.273, 5.663, 15.255], [7.587, -0.363, 19.162], [9.415, 4.186, 19.587], [7.666, 2.504, 21.504], [4.163, 5.029, 21.314], [0.666, 5.021, 21.316], [7.684, 1.237, 17.824], [0.664, 2.495, 21.506], [4.162, 6.28, 22.9], [5.91, -0.26, 23.266], [2.412, 8.865, 21.79], [2.432, 6.334, 19.642], [0.663, 7.745, 21.497], [2.416, 4.988, 23.27], [5.914, 3.62, 21.794], [4.088, 9.125, 17.509], [4.195, -0.183, 19.181], [1.565, 9.678, 14.803], [5.912, 8.868, 21.796], [9.417, 3.618, 21.798], [8.178, 0.436, 15.933], [4.292, 3.598, 17.767], [9.865, 1.208, 19.142], [5.887, 2.397, 18.096], [6.797, 5.407, 15.421], [2.411, 2.177, 23.327], [4.623, 6.637, 18.043], [4.163, 2.503, 21.51], [5.849, 1.135, 19.568], [6.576, 1.184, 15.112], [3.992, 5.092, 19.159], [2.443, 3.782, 19.661], [9.412, -0.263, 23.264], [4.164, 7.751, 21.511], [0.662, -0.229, 21.312], [2.348, 0.989, 19.185], [8.517, 7.509, 16.102], [7.662, 5.03, 21.316], [0.726, 3.296, 17.928], [2.677, 7.61, 18.016], [9.413, 2.179, 23.324], [5.911, 4.989, 23.268], [2.319, 5.272, 17.411], [7.663, 1.034, 22.893], [0.599, -0.312, 19.158], [7.662, 7.752, 21.509], [2.412, -0.265, 23.262], [4.162, 1.03, 22.895], [0.868, 5.193, 18.882], [2.494, 9.006, 19.674], [2.422, 7.554, 15.988], [6.421, 7.44, 16.753], [7.458, 3.699, 17.784], [0.199, 6.717, 15.043], [2.978, -0.196, 15.888], [9.267, 4.638, 15.197], [5.606, 8.12, 15.307], [9.536, 4.951, 17.07], [9.17, 2.229, 15.968], [8.754, 4.105, 13.591], [0.509, 7.12, 17.996], [1.918, 1.412, 16.342], [9.703, 9.858, 17.082], [4.306, 1.107, 17.473], [10.434, 8.263, 16.134], [7.105, 9.441, 17.215], [5.632, 3.37, 14.029]]}, "run_times": ["melt and quench of 2 cells with the learned potential PET-MAD, 64 runs (160 atoms): 1,976 to 4,891 s each on 4 vCPUs (AMD EPYC, Intel Xeon).", "r²SCAN relaxation, 128 runs (160 atoms): 357 to 4,882 s each on 16 vCPUs (AMD EPYC, Intel Xeon).", "HSE06 single point, 4 runs (160 atoms): 571 to 777 s each on 16 vCPUs (AMD EPYC)."]}